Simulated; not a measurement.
{"formula": "CrRh4Pt4", "space_group": "I4/mmm", "property": "magnetocrystalline anisotropy and orbital moments", "method": {"name": "r²SCAN with spin–orbit coupling, in the projected form, by second variation, summed by tetrahedra", "program": "dft", "known_error": "On 20 ferromagnetic metals in our tests, given their measured structures and orders, it had the measured easy direction for 16 and the anisotropy constant within a factor of two for 10, but another order can reverse its sign. r²SCAN has no unique form for spins that can tilt. On 60 random magnets with small cells, in the DFT code but with smearing, older PAW data and coarser k-meshes, the spin–orbit part in its multicollinear form, which we trust less, differed from the projected form's by a median of 21%, and had the other sign for 6. In the projected form, second variation came within 10% of self-consistent runs for 56 of the 58 of those that had both."}, "notes": ["With so heavy an element, second variation can be a third off a self-consistent result.", "The anisotropy is for 0 K, and includes the dipolar energy. We haven't tested the orbital moments against measurements.", "The remaining notes are on the crystal's structure and ground state.", "r²SCAN puts the magnetic metals Cr, Fe and Co too low in energy beside many of their compounds, so one that has been made can seem unstable, most of all where that element is among its competing phases.", "r²SCAN can give a metal moments that are too large, or that the real one lacks, and can choose the wrong order."], "structure": {"cell": {"a": 8.18, "c": 3.852}, "sites": [["Cr", "2a", 0, 0, 0], ["Rh", "8h", 0.3381, 0.3381, 0], ["Pt", "8i", 0.3255, 0, 0]], "relaxed_in": "r²SCAN", "starting_structure": "a calculated one, made by putting other elements into a structure from the Materials Project or the Crystallography Open Database and relaxing it with the learned potential PET-OMat"}, "values": {"anisotropy_constant_MJ_per_m3": 3.19, "anisotropy_energy_meV_per_magnetic_atom": 2.6, "easy_axis": "c", "direction_is_clear_of_the_k_point_error": true, "orbital_moments_μB": {"spins along c": {"Cr": 0.054, "Rh": 0.038, "Pt": 0.049}, "spins along a": {"Cr": 0.042, "Rh": 0.047, "Pt": 0.039}}}, "ground_state": {"method": "r²SCAN", "program": "dft", "energy_above_hull_meV_per_atom": 4, "magnetic_order": "ferrimagnetic"}, "notes_on_the_results": {"notes": ["Spin–orbit coupling is added to the collinear state by second variation. In r²SCAN the spin moments within atomic spheres are Cr −2.61, Rh 0.56, Pt 0.17 μB. The magnetic atoms are taken to be those of Cr.", "The easy axis is c. Spins at right angles to it, along a, cost 2.57 meV per magnetic atom more, so K = 3.19 MJ/m³, to within about 0.11 from the k-points and how they are summed.", "In meV per magnetic atom, the energy along a less that along c is made of +2.62 from spin–orbit coupling in second variation with smearing, −0.05 from removing the smearing and +0.00 from the dipolar fields between the atoms (without a sample's shape). Half the change in each element's spin–orbit energy is Cr +0.12, Rh −0.20, Pt +2.18. That splits what two elements cause together equally between them, and would add up to the first part if second order were exact.", "Orbital moments are means over a site's atoms, projected on orthogonalised (Löwdin) atomic orbitals, in second variation, and positive where parallel to the atom's spin.", "The dipolar part is summed over the spin density of the run without spin–orbit coupling. It leaves out each atom's field on itself, taking an atom to be all the points that lie nearest to it.", "In its projected form, r²SCAN sees the spin density only along the direction that is being tested, so a tilt of the spins away from that direction has no exchange field.", "The moments in this calculation differ from the ground state's by up to 0.10 μB, so it may be in another electronic state, with another anisotropy.", "The finest k-mesh has 9,720 points. The directions' energies are summed on it by tetrahedra, which have no smearing but converge more slowly with the k-mesh. The density, the spin and orbital moments and the elements' shares have a Gaussian smearing of 0.1 eV. The PAW data and the cutoff, of 627 eV, are the defaults of the DFT code."]}, "run_times": {"this_property": ["r²SCAN single point (9 atoms, 360 k-points, spin-polarised): 48 s on 4 vCPUs (Intel Xeon).", "NumPy and SciPy, dipolar sum over the spin density: 9 s on 4 vCPUs (Intel Xeon).", "r²SCAN single point with force-theorem magnetic anisotropy, continued from the converged state, 2 runs (9 atoms, 360 k-points, spin-polarised): 8.2 min (2,880-point k-mesh for the non-self-consistent bands) and 19 min (9,720-point k-mesh for the non-self-consistent bands) on 4 vCPUs (Intel Xeon).", "Together these used 1.8 vCPU-hours."]}}